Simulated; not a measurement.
{"formula": "C12H8Ag2N4", "space_group": "C2/c", "property": "surface energy and band edges", "of": {"face": "(2 0 1)", "terminations": ["half a plane of H, with AgCN (out of AgC2N2) at 0.32 Å, N at 0.72 Å, CH2 (out of C2H2) at 0.87 Å, half a plane of C at 1.07 Å, half a plane of C at 1.49 Å, C (out of C2H2) at 1.65 Å, 2 H at 1.96 Å, C at 2.09 Å, AgCN (out of AgC2N2) at 2.30 Å, C at 2.43 Å, half a plane of H at 2.58 Å and N at 2.70 Å beneath it as cut", "half a plane of H, with CN (out of AgC2N2) at 0.34 Å, N at 0.72 Å, CH2 (out of C2H2) at 0.87 Å, half a plane of C at 1.07 Å, Ag at 1.27 Å, half a plane of C at 1.49 Å, C (out of C2H2) at 1.65 Å, 2 H at 1.96 Å, C at 2.09 Å, CN (out of AgC2N2) at 2.31 Å, C at 2.43 Å, half a plane of H at 2.58 Å and N at 2.70 Å beneath it as cut"]}, "method": {"name": "r²SCAN+rVV10 on a slab", "program": "dft"}, "notes": ["The cut isn't flat, but goes round some atoms.", "The cut breaks 2.3 Ag–N (2.08 to 2.10 Å) bonds per nm², for the two new faces together.", "The slab's two sides differ, so its energy and stress are their means, and any pair of numbers is in the order of the terminations.", "The slab is bare and stoichiometric. A learned potential (PET-OMat) chose its cut.", "The remaining notes are on the crystal's structure and ground state.", "The gap in r²SCAN+rVV10 is typically 20 to 30% too narrow, by our tests."], "caution": "Some of these results are doubtful; see the notes after them.", "values": {"mean_surface_energy_J_per_m2": null, "ionisation_energy_eV": null, "electron_affinity_eV": null}, "structure": {"cell": {"a": 12.38, "b": 8.219, "c": 11.965, "beta": 121.07}, "sites": [["Ag", "4c", 0.25, 0.25, 0], ["Ag", "4e", 0, 0.6059, 0.25], ["C", "8f", 0.0208, 0.09, 0.4154], ["C", "8f", 0.036, 0.0613, 0.6222], ["C", "8f", 0.0579, 0.1553, 0.5382], ["C", "8f", 0.1142, 0.3162, 0.5733], ["C", "8f", 0.1642, 0.4446, 0.1625], ["C", "8f", 0.1715, 0.4042, 0.5197], ["N", "8f", 0.1114, 0.4146, 0.6655], ["N", "8f", 0.2022, 0.445, 0.0762], ["H", "8f", 0.0354, 0.1613, 0.3481], ["H", "8f", 0.0688, 0.1045, 0.7202], ["H", "8f", 0.1746, 0.3406, 0.2225], ["H", "8f", 0.1938, 0.3688, 0.4471]], "relaxed_in": "r²SCAN+rVV10", "starting_structure": "a measured one from the Crystallography Open Database", "slab": {"atoms": 260, "thickness_A": 19.8, "surface_cell": {"a": 8.22, "b": 16.58, "gamma": 75.6}}}, "ground_state": {"method": "r²SCAN+rVV10", "program": "dft", "energy_above_hull_meV_per_atom": 222, "magnetic_order": "none"}, "notes_on_the_results": {"notes": ["As cut, the slab has an electric field inside, from a polar cut or from charge that passes between its sides, and it wasn't relaxed. Another termination of this face needn't have one. Such a field tilts a slab's levels, and makes its energy depend on its thickness. So its figures are unreliable, and none is given as a value."], "on_the_method": {"known_error": "None applies, since it gives no value."}}, "run_times": {"this_property": ["The learned potential PET-OMat, first guess at the structure, which DFT may not use (52 atoms): 20 s on 4 vCPUs (AMD EPYC).", "The learned potential PET-OMat, screening and relaxations of candidate slabs, 7 runs: from 8 s (at most 128 atoms) to 7.3 min (at most 200 atoms, 5 faces) on 16 vCPUs, summing to 32 min.", "r²SCAN+rVV10 single point, 23 runs: from 6 s (52 atoms, 24 k-points) to 8.4 min (260 atoms, 28 k-points, cell with vacuum) on 16 vCPUs, summing to 44 min.", "r²SCAN+rVV10 relaxation in a fixed cell, 2 runs (4 k-points, cell with vacuum): 1.9 min (208 atoms, 13 steps) and 2.3 min (156 atoms, 16 steps) on 16 vCPUs (AMD EPYC).", "r²SCAN+rVV10 single point with band energies, 3 runs: from 6 s (52 atoms, 18 k-points, bands at 1 k-point) to 1.8 min (208 atoms, 6 k-points, bands at 17 k-points, cell with vacuum) on 16 vCPUs, summing to 2.0 min.", "HSE06 single point with band energies (52 atoms, 18 k-points, bands at 3 k-points): 34 s on 16 vCPUs (AMD EPYC).", "HSE06 single point (156 atoms, 4 k-points, cell with vacuum): 5.3 min on 16 vCPUs (Intel Xeon).", "Together these used 23 vCPU-hours.", "These runs were for 6 cuts of its faces together."]}}